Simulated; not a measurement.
{"formula": "Cs2NaHgCl5", "space_group": "Cmc2_1", "property": "orbital make-up of the electronic states", "method": {"name": "r²SCAN+rVV10, with Löwdin's projections of the states", "program": "our DFT code", "known_error": "In our tests on 61 crystals, our DFT code and VASP agreed within 0.05 eV on a centre and 1 point on a share nine times in ten, but another choice of orbitals often changes a share by 10 to 60% of itself, and typically moves a centre by 0.1 eV, or by 0.3 for an early metal's d and 0.7 for a metal's p."}, "notes": ["Our DFT code projects the states on free atoms' orbitals, made orthogonal by Löwdin's method, and our own script averages over energy, so counts and shares are approximate.", "A shell's centre is the mean energy of the middle 80% of its filled states, over all its element's atoms, and its marks are the means around their 10% and 90% points. Its count includes its share of the bonds, so a formally empty shell has one too.", "Energies are from the valence-band top, and states are counted down to −17 eV. A shell may have gaps between its marks, so its centre is a mean and needn't be a level. Weight in a distant band can pull a mark far out, and the centre too.", "The shares of the highest filled and the lowest empty state are means over any states that are degenerate with them. Those within 0.3 eV can differ, since a flatter band nearby can outweigh that state.", "The empty d shell of Cs isn't projected on, so the other atoms' shares take in part of that weight.", "These states are calculated without spin–orbit coupling, which would split Cs 5p and Hg 5d.", "The remaining notes are on the crystal's structure and ground state.", "The gap of a halide in r²SCAN+rVV10 is typically 25 to 35% too narrow, by our tests."], "caution": "Some of these results are doubtful; see the notes after them.", "structure": {"cell": {"a": 4.44, "b": 19.038, "c": 13.675}, "sites": [["Cs", "4a", 0, 0.1124, 0], ["Cs", "4a", 0, 0.1375, 0.3924], ["Na", "4a", 0, 0.4426, 0.2437], ["Hg", "4a", 0, 0.2097, 0.6768], ["Cl", "4a", 0, 0.0773, 0.6453], ["Cl", "4a", 0, 0.2853, 0.0518], ["Cl", "4a", 0, 0.3109, 0.3152], ["Cl", "4a", 0, 0.3395, 0.6949], ["Cl", "4a", 0, 0.4949, 0.9108]], "relaxed_in": "r²SCAN+rVV10", "starting_structure": "a calculated one from the Alexandria database"}, "values": {"filled_shells": {"Cs 5p": {"electrons_per_atom": 6.0, "centre_eV": -5.93, "lower_mark_eV": -6.2, "upper_mark_eV": -5.4}, "Hg 5d": {"electrons_per_atom": 10.0, "centre_eV": -4.96, "lower_mark_eV": -5.5, "upper_mark_eV": -3.5}, "Cl 3p": {"electrons_per_atom": 5.7, "centre_eV": -1.0, "lower_mark_eV": -2.8, "upper_mark_eV": -0.2}}, "shares_within_0.3_eV_of_the_valence_band_top_percent": {"Cl 3p": 91, "Hg 5d": 6, "the rest": 3}, "shares_within_0.3_eV_of_the_conduction_band_bottom_percent": {"Cl 3p": 30, "Hg 5d": 1, "the rest": 69}, "shares_of_the_highest_filled_state_percent": {"Cl 3p": 85, "Hg 5d": 13, "the rest": 2}, "shares_of_the_lowest_empty_state_percent": {"Cl 3p": 26, "Hg 5d": 1, "the rest": 73}}, "ground_state": {"method": "r²SCAN+rVV10", "program": "our DFT code", "energy_above_hull_meV_per_atom": 61, "magnetic_order": "none"}, "notes_on_the_results": {"notes": ["The highest energy at which Cs 5p holds most of the states is −5.55 eV, and the next band begins 0.05 eV above that.", "The rest of the states lies in shells that aren't named, such as most elements' outer s, or in no orbital, as between the atoms. At the conduction-band bottom it is so large that the named shells are a poor description. Most metals' empty p shells aren't projected on, so their neighbours' counts and shares take in part of that weight."]}, "run_times": {"this_property": ["Our DFT code, r²SCAN+rVV10 single point with density of states (18 atoms, 108 k-points, 676-point k-mesh for the density of states): 70 s on 16 vCPUs (AMD EPYC)."]}}